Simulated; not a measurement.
{"property": "core-level binding energies and their shifts (XPS)", "surface": "Ge(100)-(2×1), with one OH and one H on each dimer, and every OH on the same side of the row", "species": "What this step leaves on the surface.", "step": "First ligand exchange, on Ge(100)-(2×1), with one OH and one H on each dimer, and every OH on the same side of the row: Ti(OiPr)₄ binds at O–H and loses OiPr as iPrOH", "equation": "O–H* + Ti(OiPr)₄ → O–Ti(OiPr)₃* + iPrOH", "notation": "A star marks what is bound to the surface. OiPr is isopropoxo.", "molecules": ["Ti(OiPr)₄, tetraisopropoxotitanium (TTIP)", "iPrOH, isopropanol"], "structure_from": "r²SCAN+rVV10 in our DFT code relaxed it, after a search with a learned potential. In that functional the step's energy is -0.90 eV, where a negative one is downhill. That doesn't show that the step occurs, and the product may have lower forms.", "series": ["Core levels after a step on several surfaces: Ti(OiPr)₄ binds at X–H and loses OiPr as iPrOH, changing the surface", "Core levels after a step on Ge(100)-(2×1), with one OH and one H on each dimer, and every OH on the same side of the row: TiL₄ binds at O–H and loses L as HL, changing the ligand L"], "slab": "The slab was cut from the bulk crystal, with 7 atomic layers and an H-capped back. The lowest 2 layers and their H are held. The best arrangements from annealing with the learned potential PET-MAD-S were at most 0.01 eV lower in DFT. Here its cell has 56 Ge, 7 O, 44 H, Ti and 9 C in all, on 1.28 nm², which makes 0.78 of the added species per nm².", "definition": "A binding energy is the energy that takes one electron out of that atom's core shell, with the other electrons relaxed and the nuclei held, as in the main line of an X-ray photoelectron spectrum (XPS). It counts from the clean face's vacuum level, with the substrate's own lines held where they are on the clean face, as spectra are aligned in practice. A measured spectrum counts from the sample's Fermi level, and so lies several eV lower, so it's the distances between the lines here, the substrate's included, that compare with one. A shift is this line less the other, so that a positive one is a higher binding energy. Its initial-state part is the change in the depth of the shell's Kohn–Sham level without a hole, and its final-state part is the rest, which is negative where the hole is better screened. Satellites, multiplets and vibrations are left out.", "method": "Plane-wave PAW DFT in VASP 6.6.1, in r²SCAN, HSE06 and PBEsol, all on that one structure, with a cutoff of 450 eV, real-space projectors, Gaussian smearing of 0.05 eV, a shifted 2×2 mesh, and the Coulomb kernel cut off across the vacuum. The PAW files are Ge_d, O, H, Ti_sv and C. Each energy is the difference of two self-consistent total energies, with and without the hole (ΔSCF). The hole is spherical and has no spin, and the rest of the core is frozen. The runs have no spin. The electron leaves the slab. Our own classical correction turns the thin slab, with a hole in every cell, into a thick solid with one hole. It treats the hole as a charge in a layered dielectric (after Komsa and Pasquarello, Phys. Rev. Lett. 110, 095505, 2013), whose permittivity is the slab's own answer to a field in r²SCAN. With a hole the bands' fillings are held, with few or no empty bands, so VASP's warnings of too few bands and of their order are expected. The energy is minimised until a step gains under 3 meV, or for at most 16 steps (twice, if those still gain over 30), in PBEsol from the ground state's orbitals, and then in each other functional from the last one's. That aims at the state which grows out of the ground state, though where the hole pulls an empty level down, electrons can drift into it. Ge's 3d shell is in the valence, so a hole in its 3p shell stands in for one in 3d. HSE06 took one point of that mesh, plus r²SCAN's change from there to the whole mesh. Charges are Bader's, from critic2, and count the hole's own. They're only a rough guide to a shift, since a hole makes its atom's basin swell, and the border between two atoms of one element moves easily. So a species' gain of Bader electrons overstates what the hole draws from the slab, most of all where its atom is bonded to the surface. A bond here is a distance within about 0.4 Å of the sum of two covalent radii.", "scale": "The calculation gives only differences, so each functional is made to match one measured line of each element, which no shift depends on: Ti 2p3/2 at 453.8 eV from the Fermi level in titanium (as given by the X-Ray Data Booklet), with HSE06 made to match r²SCAN on TiCl4 gas instead; O 1s at 539.9 eV in H2O gas (as given by Ozaki et al., 2016); C 1s at 290.84 eV in CH4 gas (as given by Wang and Chong, 2025); Ge 3d5/2 at 36.85 eV in GeH4 gas (our estimate from the unresolved doublet's 36.9 eV in Perry and Jolly, 1973, on a later calibration). ", "known_errors": "Our lab check was on bare and ended faces of Si, Ge, diamond and SiC, small organic molecules on Si and Ge, and bare III–V faces. r²SCAN missed 31 measured shifts between two lines of one element in one sample by 0.12 eV on average, or 25% of their mean size (HSE06 by 0.12 eV and PBEsol by 0.14 eV), and by 0.6 at most, and had the right sign in 24 of the 25 of 0.2 eV or more. It missed 6 distances between lines of unlike elements by 0.17 eV on average, or 0.06% (HSE06 by 0.16 eV and PBEsol by 0.24 eV), and by 0.3 at most. In a change of those from one species or surface to another it missed by 0.23 eV, or 25% of the changes' mean size. That met our own marks. It had no case like this one, with such a species on this sort of substrate, so these values' errors may be larger. A transition metal's own line in a compound is less sure: r²SCAN missed 6 measured shifts of Ti, Cr, Fe and Co between gases by 0.45 eV on average, or 18% (HSE06 by 0.30 eV). The scale of Ti is set in a metallic crystal, and carries over to other materials less well. On such scales r²SCAN's binding energies of gases were off from measurements by -0.1 to +0.1 eV for Sn, -1.2 to -0.3 eV for Ti, -1.1 to -0.3 eV for Cr, +0.3 to +0.4 eV for Fe and +0.2 to +0.9 eV for Co (at most 0.3%), and no other element was tested. A distance between such a line and another element's has that error too, and shifts between like compounds should be surer. On the molecules by which we chose the PAW files, r²SCAN's shifts differed on average from those of all-electron PySCF, whose whole core relaxes, by 0.09 eV for Ti (3%; 3 molecules; 0.10 eV in the final-state part alone), 0.03 eV for O (2%; 8 molecules; 0.05 eV in the final-state part alone), 0.05 eV for C (1%; 10 molecules; 0.03 eV in the final-state part alone) and 0.04 eV for Ge (1%; 5 molecules; 0.10 eV in the final-state part alone). In tests on a few insulators and semiconductors, a line moved by 0.03 eV on average and 0.16 at most with the holes twice as far apart, at the same coverage (21 holes, in PBEsol); by 0.03 eV on average and 0.10 at most with a thicker slab (9 holes, in PBEsol); by 0.01 eV on average and 0.08 at most with a finer k-mesh (15 holes, in PBEsol); by 0.03 eV on average and 0.13 at most with a cutoff of 600 eV and exact projectors (9 holes, in r²SCAN). No shift of a surface species from a free molecule was checked against measurements, and such a one also has the error of the face's vacuum level. The lines are for this coverage, and include the field of the species in the other cells. In three PBEsol tests outside metals, a quarter of the coverage moved a line by 0.14 to 0.37 eV, or 14 to 27% of the species' change to the vacuum level. A line also depends on its structure: bonds 0.02 Å shorter moved one molecule's Hf 4f by 0.22 eV.", "substrate": {"about": "Its own lines are of a hole on one atom near the clean slab's middle, which is only 6 Å under its outermost atoms, moved by their initial-state shifts to the mean of that element's atoms there.", "binding_energy_eV": {"Ge 3d5/2": {"r²SCAN": 33.84, "HSE06": 33.95, "PBEsol": 33.87}}, "standard_deviation_of_those_atoms'_levels_in_r²SCAN_eV": {"Ge": 0.11}, "electronic_permittivity_in_the_slab's_middle_in_r²SCAN": 13.6, "change_of_the_vacuum_level_from_the_clean_face's_in_r²SCAN_eV": -0.41}, "lines": [{"line": "Ti 2p3/2", "atom": "Ti1", "which_is": "Ti in C9H21O3Ti, bonded to 3 O, and to O of the surface", "atoms_like_it_with_itself": 1, "bond_lengths_ang": {"O": [1.79, 1.8, 1.84], "surface O": [1.81]}, "height_over_the_clean_face's_outermost_heavy_atom_ang": 1.5, "doubt": "Its energy was slow to settle, probably as electrons drifted into a level that the hole pulls down. So every functional's value may include some or all of that transfer, and a measured line may be split, or lie higher. ", "binding_energy_eV": {"r²SCAN": 461.5, "HSE06": 461.67, "PBEsol": 461.18}, "shifts": [{"from": "free Ti(OiPr)4's Ti bonded to 4 O", "eV": {"r²SCAN": -0.8, "HSE06": -0.8, "PBEsol": -0.8}, "initial-state_part_in_r²SCAN_eV": 0.65, "final-state_part_in_r²SCAN_eV": -1.45}], "in_r²SCAN": {"bader_charge_without_and_with_the_hole_e": [2.22, 1.99], "species'_gain_of_bader_electrons_with_the_hole": 0.47, "correction_for_the_hole's_images_already_included_eV": 2.91}}, {"line": "O 1s", "atom": "O2", "which_is": "O in C9H21O3Ti, bonded to C and Ti", "atoms_like_it_with_itself": 3, "bond_lengths_ang": {"C": [1.42], "Ti": [1.8]}, "height_over_the_clean_face's_outermost_heavy_atom_ang": 1.3, "binding_energy_eV": {"r²SCAN": 535.84, "HSE06": 535.84, "PBEsol": 535.91}, "shifts": [{"from": "free Ti(OiPr)4's O bonded to C and Ti", "eV": {"r²SCAN": -0.48, "HSE06": -0.49, "PBEsol": -0.52}, "initial-state_part_in_r²SCAN_eV": 0.78, "final-state_part_in_r²SCAN_eV": -1.26}], "in_r²SCAN": {"bader_charge_without_and_with_the_hole_e": [-1.17, -0.7], "species'_gain_of_bader_electrons_with_the_hole": 0.18, "range_of_the_like_atoms'_initial-state_shifts_from_this_one_eV": [-0.1, 0.02], "correction_for_the_hole's_images_already_included_eV": 2.98}}, {"line": "C 1s", "atom": "C3", "which_is": "C in C9H21O3Ti, bonded to H, O and 2 C", "atoms_like_it_with_itself": 3, "bond_lengths_ang": {"H": [1.1], "O": [1.43], "C": [1.52, 1.52]}, "height_over_the_clean_face's_outermost_heavy_atom_ang": 3.2, "binding_energy_eV": {"r²SCAN": 291.27, "HSE06": 291.33, "PBEsol": 291.27}, "shifts": [{"from": "free Ti(OiPr)4's C bonded to H, O and 2 C", "eV": {"r²SCAN": -0.48, "HSE06": -0.49, "PBEsol": -0.52}, "initial-state_part_in_r²SCAN_eV": 0.5, "final-state_part_in_r²SCAN_eV": -0.98}], "in_r²SCAN": {"bader_charge_without_and_with_the_hole_e": [0.53, -0.55], "species'_gain_of_bader_electrons_with_the_hole": 0.14, "correction_for_the_hole's_images_already_included_eV": 3.22}}, {"line": "C 1s", "atom": "C4", "which_is": "C in C9H21O3Ti, bonded to 3 H and C", "atoms_like_it_with_itself": 6, "bond_lengths_ang": {"H": [1.09, 1.09, 1.09], "C": [1.52]}, "height_over_the_clean_face's_outermost_heavy_atom_ang": 2.6, "binding_energy_eV": {"r²SCAN": 289.49, "HSE06": 289.51, "PBEsol": 289.47}, "shifts": [{"from": "free Ti(OiPr)4's C bonded to 3 H and C", "eV": {"r²SCAN": -0.66, "HSE06": -0.66, "PBEsol": -0.7}, "initial-state_part_in_r²SCAN_eV": 0.37, "final-state_part_in_r²SCAN_eV": -1.03}], "in_r²SCAN": {"bader_charge_without_and_with_the_hole_e": [-0.02, -1.1], "species'_gain_of_bader_electrons_with_the_hole": 0.1, "range_of_the_like_atoms'_initial-state_shifts_from_this_one_eV": [-0.07, 0.09], "correction_for_the_hole's_images_already_included_eV": 3.17}}, {"line": "O 1s", "atom": "O5", "which_is": "surface O bonded to Ge, and to Ti of the species", "atoms_like_it_with_itself": 1, "bond_lengths_ang": {"Ge": [1.79], "species Ti": [1.81]}, "height_over_the_clean_face's_outermost_heavy_atom_ang": 0.1, "binding_energy_eV": {"r²SCAN": 534.98, "HSE06": 534.99, "PBEsol": 535.05}, "in_r²SCAN": {"bader_charge_without_and_with_the_hole_e": [-1.19, -0.75], "correction_for_the_hole's_images_already_included_eV": 2.78}}], "agreement_of_the_functionals": {"shifts_whose_sign_they_agree_on": 4, "shifts_whose_sign_they_disagree_on": 0, "their_mean_span": "0.03 eV, or 5% of the shifts' mean size"}, "clean_face's_top_atoms'_binding_energies_in_r²SCAN_eV": ["O bonded to H and Ge, 0.0 Å deep: 536.06"], "structure": {"about": "In Å, with z along the outward normal. The atoms with lines are numbered, and the rest of the species and the slab's nearest atoms follow.", "cell_ang": [[11.313, 0.0, 0.0], [0.0, 11.313, 0.0], [0.0, 0.0, 26.0]], "atoms": ["Ti1 0.00 0.00 0.00", "O2 1.65 -0.67 -0.22", "C3 -1.98 -1.55 1.69", "C4 -1.69 -2.92 1.09", "O5 -0.98 -0.32 -1.48", "C 3.59 -0.34 1.14", "C 2.77 -1.34 0.35", "C 2.31 -2.51 1.19", "H 3.85 0.52 0.52", "H 3.01 0.03 2.00", "H 4.51 -0.80 1.51", "H 3.37 -1.72 -0.49", "H 1.73 -3.21 0.59", "H 3.17 -3.04 1.61", "H 1.68 -2.16 2.02", "C -3.28 -0.96 1.17", "O -0.90 -0.67 1.40", "H -1.64 -2.85 0.00", "H -0.74 -3.31 1.46", "H -2.48 -3.62 1.34", "H -2.02 -1.64 2.78", "H -3.24 -0.88 0.08", "H -3.44 0.03 1.60", "H -4.12 -1.60 1.43", "C -1.87 2.89 -0.24", "C -0.68 2.81 0.69", "C 0.05 4.13 0.82", "O 0.24 1.82 0.21", "H -2.57 3.66 0.08", "H -2.40 1.94 -0.29", "H -1.53 3.15 -1.25", "H -1.02 2.48 1.69", "H -0.61 4.89 1.24", "H 0.92 4.03 1.47", "H 0.40 4.47 -0.16", "Ge -0.63 -0.75 -3.18", "H 1.44 2.48 -0.93", "H 4.39 0.00 -1.74", "H 1.46 -2.96 -1.75", "H -4.28 2.79 -1.73", "H -1.35 -5.63 -1.71", "O 2.03 2.95 -1.56", "O -4.03 -3.09 -1.52", "H -4.73 -3.67 -1.21", "Ge 3.95 0.35 -3.17", "Ge -1.73 -5.30 -3.16", "Ge 0.28 1.19 -4.38", "Ge 1.13 -2.53 -3.19", "Ge -2.71 -7.17 -4.41", "Ge -2.57 -1.65 -4.40", "H 3.78 4.84 -1.24"]}, "run_times": ["the ground state of a slab in VASP, in PBEsol and then r²SCAN, with its answer to a field (117 atoms): 1,533 s on 16 vCPUs (AMD EPYC).", "the ground state of a slab in VASP, in PBEsol and then r²SCAN and then HSE06 (117 atoms): 3,667 s on 16 vCPUs (AMD EPYC).", "a core hole of a slab in VASP, in PBEsol and then r²SCAN, 5 runs (117 atoms): 593 to 1,331 s each on 16 vCPUs (AMD EPYC, Intel Xeon).", "a core hole of a slab in VASP, in PBEsol and then r²SCAN and then HSE06, 5 runs (117 atoms): 1,530 to 3,019 s each on 16 vCPUs (AMD EPYC, Intel Xeon)."]}